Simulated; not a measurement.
{"material": "amorphous Hf₀.₉Pr₀.₁O₁.₉₅ on GaN", "family": "amorphous insulators on GaN and silicon carbide", "design": {"channel": "GaN", "host": "Hf", "guest": "Pr", "share": 0.1, "nitrogen": 0}, "what": "one periodic stack of amorphous Hf₀.₉Pr₀.₁O₁.₉₅ and GaN(0001), with two interfaces", "formula": "Ga120Hf32Pr4H18N120O79", "method": "Quenched from the melt with the learned potential PET-MAD, and partly relaxed in r²SCAN (our DFT code) with the channel's inner planes held. The barriers use this stack's line-up, HSE06 edges for the channel, and dielectric-dependent PBE0 edges for the vibrating glass. The channel is two mirrored halves, whose backs are capped with hydrogen and face each other across a gap.", "check_against_measurements": {"summary": "Barriers for holes were compared with 18 photoemission values from three groups, mostly of simple oxides on GaN. A change of insulator within one group's values was 0.63 eV off, against 1.03 eV for predicting no change, but among the metal oxides alone it was hardly better than predicting no change. Barriers for electrons failed the same check (1.6 eV off, no better than no change), and oxynitrides, the interface's own dipole and the other properties are unchecked.", "properties": {"barrier for holes": {"bar": "missed, with an error in a change of 0.63 eV, where 0.5 was allowed and predicting no change gives 1.03", "least_change_taken_as_resolved": "0.65 eV"}}, "failed": {"barrier for electrons": "an error in a change of 1.63 eV, against a bar of 0.50 and 1.60 for predicting no change"}}, "known_limit": "Against 12 measured cases on GaN and SiC, ten of this method's conduction edges were within about 0.8 eV, as often high as low. MgO's was about 3 eV too low, and that of an oxide of Al and Ti 1.5 eV too high. So a change in the barrier for electrons between insulators was no better than predicting none. Where our DFT code holds a lanthanide's 4f shell in the core, it uses pslibrary's PAW files with an added f projector. That projector was set by agreement with VASP, so a repeat in VASP isn't wholly independent.", "caveats": ["The learned potential treated Pr as La. DFT has Pr with its 4f shell in the core, so the edges leave out any 4f levels.", "By our own rule, a cell is partly crystallised if its cations' strongest Bragg peak is over half a perfect crystal's. Glassy ones have 0.15 to 0.4 of it, and some lie between.", "The hybrid's gaps of these glasses can miss those of real films by about 2 eV either way. Silica's is 9.9 eV against a measured 8.9 (Afanas'ev and Stesmans, 2000), and MgO's barriers on GaN are 2.3 eV for holes and 0.1 for electrons, against a measured 1.2 and 2.8 (Supardan and colleagues, 2019)."], "against_photoemission": "This very pair wasn't compared. In the check's HfO₂ on GaN, the barrier for holes is 0.31 eV above the median of 2 series of measurements (whose values span 1.3 eV). This design may miss by another amount.", "quench_ps": 13.8, "partly_crystallised": false, "strongest_bragg_peak_of_the_cations": 0.256, "barriers_ev": {"electrons": 1.405, "holes": 1.429}, "r2scan_gap_at_one_k_point_ev": 2.373, "largest_force_left_ev_angstrom": 0.066, "structure_from_learned_potential": {"lattice_angstrom": [[9.567, 5.524, 0.0], [-9.567, 5.524, 0.0], [0.0, 0.0, 46.161]], "sites_fractional": [["Ga", 0.9994, 0.4975, 0.6084], ["Ga", 0.1643, 0.8318, 0.6068], ["Ga", 0.9994, 0.9976, 0.6087], ["Ga", 0.1666, 0.333, 0.6092], ["Ga", 0.3328, 0.6687, 0.607], ["Ga", 0.3317, 0.1654, 0.6079], ["Ga", 0.5035, 0.4989, 0.607], ["Ga", 0.6659, 0.8318, 0.6084], ["Ga", 0.4996, 0.9993, 0.6071], ["Ga", 0.6685, 0.3309, 0.6054], ["Ga", 0.8338, 0.6686, 0.6061], ["Ga", 0.8312, 0.165, 0.6088], ["N", 0.1646, 0.6652, 0.5937], ["N", 0.3319, 0.9984, 0.5938], ["N", 0.1637, 0.166, 0.5942], ["N", 0.3341, 0.4998, 0.5952], ["N", 0.5006, 0.8335, 0.5937], ["N", 0.4997, 0.3308, 0.5935], ["N", 0.6664, 0.6669, 0.5932], ["N", 0.834, 1.0, 0.5945], ["N", 0.6665, 0.1634, 0.5933], ["N", 0.8348, 0.5007, 0.5934], ["N", 0.0005, 0.8345, 0.5934], ["N", 0.9992, 0.3296, 0.5943], ["Ga", 0.166, 0.6661, 0.5515], ["Ga", 0.3332, 0.0, 0.5516], ["Ga", 0.1658, 0.1666, 0.5521], ["Ga", 0.333, 0.4995, 0.5521], ["Ga", 0.5006, 0.8335, 0.5516], ["Ga", 0.4995, 0.3328, 0.5514], ["Ga", 0.6666, 0.6671, 0.5513], ["Ga", 0.8337, 0.0003, 0.5522], ["Ga", 0.6671, 0.1658, 0.5512], ["Ga", 0.8343, 0.5003, 0.5514], ["Ga", 0.0003, 0.8342, 0.5513], ["Ga", 0.9999, 0.3324, 0.5521], ["N", 0.0, 0.5, 0.5377], ["N", 0.1667, 0.8333, 0.5377], ["N", 0.0, 0.0, 0.5377], ["N", 0.1667, 0.3333, 0.5377], ["N", 0.3333, 0.6667, 0.5377], ["N", 0.3333, 0.1667, 0.5377], ["N", 0.5, 0.5, 0.5377], ["N", 0.6667, 0.8333, 0.5377], ["N", 0.5, 0.0, 0.5377], ["N", 0.6667, 0.3333, 0.5377], ["N", 0.8333, 0.6667, 0.5377], ["N", 0.8333, 0.1667, 0.5377], ["Ga", 0.0, 0.5, 0.4953], ["Ga", 0.1667, 0.8333, 0.4953], ["Ga", 0.0, 0.0, 0.4953], ["Ga", 0.1667, 0.3333, 0.4953], ["Ga", 0.3333, 0.6667, 0.4953], ["Ga", 0.3333, 0.1667, 0.4953], ["Ga", 0.5, 0.5, 0.4953], ["Ga", 0.6667, 0.8333, 0.4953], ["Ga", 0.5, 0.0, 0.4953], ["Ga", 0.6667, 0.3333, 0.4953], ["Ga", 0.8333, 0.6667, 0.4953], ["Ga", 0.8333, 0.1667, 0.4953], ["N", 0.1667, 0.6667, 0.4814], ["N", 0.3333, 1.0, 0.4814], ["N", 0.1667, 0.1667, 0.4814], ["N", 0.3333, 0.5, 0.4814], ["N", 0.5, 0.8333, 0.4814], ["N", 0.5, 0.3333, 0.4814], ["N", 0.6667, 0.6667, 0.4814], ["N", 0.8333, 1.0, 0.4814], ["N", 0.6667, 0.1667, 0.4814], ["N", 0.8333, 0.5, 0.4814], ["N", 0.0, 0.8333, 0.4814], ["N", 1.0, 0.3333, 0.4814], ["Ga", 0.1667, 0.6667, 0.439], ["Ga", 0.3333, 1.0, 0.439], ["Ga", 0.1667, 0.1667, 0.439], ["Ga", 0.3333, 0.5, 0.439], ["Ga", 0.5, 0.8333, 0.439], ["Ga", 0.5, 0.3333, 0.439], ["Ga", 0.6667, 0.6667, 0.439], ["Ga", 0.8333, 1.0, 0.439], ["Ga", 0.6667, 0.1667, 0.439], ["Ga", 0.8333, 0.5, 0.439], ["Ga", 0.0, 0.8333, 0.439], ["Ga", 1.0, 0.3333, 0.439], ["N", 0.0, 0.5, 0.4252], ["N", 0.1667, 0.8333, 0.4252], ["N", 0.0, 0.0, 0.4252], ["N", 0.1667, 0.3333, 0.4252], ["N", 0.3333, 0.6667, 0.4252], ["N", 0.3333, 0.1667, 0.4252], ["N", 0.5, 0.5, 0.4252], ["N", 0.6667, 0.8333, 0.4252], ["N", 0.5, 0.0, 0.4252], ["N", 0.6667, 0.3333, 0.4252], ["N", 0.8333, 0.6667, 0.4252], ["N", 0.8333, 0.1667, 0.4252], ["Ga", 0.0, 0.5, 0.3828], ["Ga", 0.1667, 0.8333, 0.3828], ["Ga", 0.0, 0.0, 0.3828], ["Ga", 0.1667, 0.3333, 0.3828], ["Ga", 0.3333, 0.6667, 0.3828], ["Ga", 0.3333, 0.1667, 0.3828], ["Ga", 0.5, 0.5, 0.3828], ["Ga", 0.6667, 0.8333, 0.3828], ["Ga", 0.5, 0.0, 0.3828], ["Ga", 0.6667, 0.3333, 0.3828], ["Ga", 0.8333, 0.6667, 0.3828], ["Ga", 0.8333, 0.1667, 0.3828], ["N", 0.1667, 0.6667, 0.3689], ["N", 0.3333, 1.0, 0.3689], ["N", 0.1667, 0.1667, 0.3689], ["N", 0.3333, 0.5, 0.3689], ["N", 0.5, 0.8333, 0.3689], ["N", 0.5, 0.3333, 0.3689], ["N", 0.6667, 0.6667, 0.3689], ["N", 0.8333, 1.0, 0.3689], ["N", 0.6667, 0.1667, 0.3689], ["N", 0.8333, 0.5, 0.3689], ["N", 0.0, 0.8333, 0.3689], ["N", 1.0, 0.3333, 0.3689], ["H", 0.3333, 1.0, 0.3468], ["H", 0.1667, 0.1667, 0.3468], ["H", 0.3333, 0.5, 0.3468], ["H", 0.5, 0.8333, 0.3468], ["H", 0.6667, 0.6667, 0.3468], ["H", 0.6667, 0.1667, 0.3468], ["H", 0.8333, 0.5, 0.3468], ["H", 0.0, 0.8333, 0.3468], ["H", 1.0, 0.3333, 0.3468], ["Ga", 0.9987, 0.4988, 0.0002], ["Ga", 0.1615, 0.8299, 0.9994], ["Ga", 0.9979, 0.9984, 0.9987], ["Ga", 0.162, 0.3365, 0.001], ["Ga", 0.3331, 0.6719, 0.9956], ["Ga", 0.3295, 0.1653, 0.0035], ["Ga", 0.4987, 0.4931, 0.9984], ["Ga", 0.6649, 0.8349, 0.0011], ["Ga", 0.4999, 0.9998, 0.0013], ["Ga", 0.6665, 0.3295, 0.0005], ["Ga", 0.8338, 0.6642, 0.0006], ["Ga", 0.8321, 0.1653, 0.0008], ["N", 0.1662, 0.6655, 0.013], ["N", 0.3296, 0.9957, 0.0137], ["N", 0.1622, 0.1683, 0.0145], ["N", 0.3343, 0.5041, 0.0112], ["N", 0.4964, 0.831, 0.014], ["N", 0.4999, 0.3314, 0.0151], ["N", 0.665, 0.6649, 0.0125], ["N", 0.8337, 0.9995, 0.0141], ["N", 0.6657, 0.1635, 0.0148], ["N", 0.8322, 0.4977, 0.0141], ["N", 0.9986, 0.8331, 0.0137], ["N", 0.9957, 0.3331, 0.0146], ["Ga", 0.1674, 0.6666, 0.0555], ["Ga", 0.3327, 0.9987, 0.0564], ["Ga", 0.1653, 0.1667, 0.0565], ["Ga", 0.3343, 0.5017, 0.055], ["Ga", 0.4988, 0.8322, 0.0561], ["Ga", 0.5007, 0.334, 0.0567], ["Ga", 0.6663, 0.6661, 0.0556], ["Ga", 0.8339, 0.0001, 0.0562], ["Ga", 0.6668, 0.1664, 0.0566], ["Ga", 0.8334, 0.4995, 0.0563], ["Ga", 0.0003, 0.8338, 0.056], ["Ga", 0.9993, 0.3334, 0.0566], ["N", 0.0, 0.5, 0.0701], ["N", 0.1667, 0.8333, 0.0701], ["N", 0.0, 0.0, 0.0701], ["N", 0.1667, 0.3333, 0.0701], ["N", 0.3333, 0.6667, 0.0701], ["N", 0.3333, 0.1667, 0.0701], ["N", 0.5, 0.5, 0.0701], ["N", 0.6667, 0.8333, 0.0701], ["N", 0.5, 0.0, 0.0701], ["N", 0.6667, 0.3333, 0.0701], ["N", 0.8333, 0.6667, 0.0701], ["N", 0.8333, 0.1667, 0.0701], ["Ga", 0.0, 0.5, 0.1125], ["Ga", 0.1667, 0.8333, 0.1125], ["Ga", 0.0, 0.0, 0.1125], ["Ga", 0.1667, 0.3333, 0.1125], ["Ga", 0.3333, 0.6667, 0.1125], ["Ga", 0.3333, 0.1667, 0.1125], ["Ga", 0.5, 0.5, 0.1125], ["Ga", 0.6667, 0.8333, 0.1125], ["Ga", 0.5, 0.0, 0.1125], ["Ga", 0.6667, 0.3333, 0.1125], ["Ga", 0.8333, 0.6667, 0.1125], ["Ga", 0.8333, 0.1667, 0.1125], ["N", 0.1667, 0.6667, 0.1264], ["N", 0.3333, 1.0, 0.1264], ["N", 0.1667, 0.1667, 0.1264], ["N", 0.3333, 0.5, 0.1264], ["N", 0.5, 0.8333, 0.1264], ["N", 0.5, 0.3333, 0.1264], ["N", 0.6667, 0.6667, 0.1264], ["N", 0.8333, 1.0, 0.1264], ["N", 0.6667, 0.1667, 0.1264], ["N", 0.8333, 0.5, 0.1264], ["N", 0.0, 0.8333, 0.1264], ["N", 1.0, 0.3333, 0.1264], ["Ga", 0.1667, 0.6667, 0.1688], ["Ga", 0.3333, 1.0, 0.1688], ["Ga", 0.1667, 0.1667, 0.1688], ["Ga", 0.3333, 0.5, 0.1688], ["Ga", 0.5, 0.8333, 0.1688], ["Ga", 0.5, 0.3333, 0.1688], ["Ga", 0.6667, 0.6667, 0.1688], ["Ga", 0.8333, 1.0, 0.1688], ["Ga", 0.6667, 0.1667, 0.1688], ["Ga", 0.8333, 0.5, 0.1688], ["Ga", 0.0, 0.8333, 0.1688], ["Ga", 1.0, 0.3333, 0.1688], ["N", 0.0, 0.5, 0.1827], ["N", 0.1667, 0.8333, 0.1827], ["N", 0.0, 0.0, 0.1827], ["N", 0.1667, 0.3333, 0.1827], ["N", 0.3333, 0.6667, 0.1827], ["N", 0.3333, 0.1667, 0.1827], ["N", 0.5, 0.5, 0.1827], ["N", 0.6667, 0.8333, 0.1827], ["N", 0.5, 0.0, 0.1827], ["N", 0.6667, 0.3333, 0.1827], ["N", 0.8333, 0.6667, 0.1827], ["N", 0.8333, 0.1667, 0.1827], ["Ga", 0.0, 0.5, 0.2251], ["Ga", 0.1667, 0.8333, 0.2251], ["Ga", 0.0, 0.0, 0.2251], ["Ga", 0.1667, 0.3333, 0.2251], ["Ga", 0.3333, 0.6667, 0.2251], ["Ga", 0.3333, 0.1667, 0.2251], ["Ga", 0.5, 0.5, 0.2251], ["Ga", 0.6667, 0.8333, 0.2251], ["Ga", 0.5, 0.0, 0.2251], ["Ga", 0.6667, 0.3333, 0.2251], ["Ga", 0.8333, 0.6667, 0.2251], ["Ga", 0.8333, 0.1667, 0.2251], ["N", 0.1667, 0.6667, 0.2389], ["N", 0.3333, 1.0, 0.2389], ["N", 0.1667, 0.1667, 0.2389], ["N", 0.3333, 0.5, 0.2389], ["N", 0.5, 0.8333, 0.2389], ["N", 0.5, 0.3333, 0.2389], ["N", 0.6667, 0.6667, 0.2389], ["N", 0.8333, 1.0, 0.2389], ["N", 0.6667, 0.1667, 0.2389], ["N", 0.8333, 0.5, 0.2389], ["N", 0.0, 0.8333, 0.2389], ["N", 1.0, 0.3333, 0.2389], ["H", 0.3333, 1.0, 0.261], ["H", 0.1667, 0.1667, 0.261], ["H", 0.3333, 0.5, 0.261], ["H", 0.5, 0.8333, 0.261], ["H", 0.6667, 0.6667, 0.261], ["H", 0.6667, 0.1667, 0.261], ["H", 0.8333, 0.5, 0.261], ["H", 0.0, 0.8333, 0.261], ["H", 1.0, 0.3333, 0.261], ["O", 0.2581, 0.352, 0.8598], ["O", 0.4145, 0.088, 0.9163], ["O", 0.395, 0.1522, 0.7454], ["O", 0.8802, 0.4554, 0.9104], ["O", 0.5164, 0.4708, 0.9591], ["Hf", 0.7307, 0.7112, 0.7327], ["O", 0.5779, 0.3045, 0.6932], ["O", 0.816, 0.1568, 0.6499], ["O", 0.1542, 0.7672, 0.703], ["O", 0.2324, 0.5945, 0.8418], ["O", 0.0188, 0.5337, 0.7516], ["O", 0.3391, 0.6909, 0.6469], ["Pr", 0.5282, 0.7871, 0.8642], ["Hf", 0.5271, 0.9085, 0.7287], ["O", 0.645, 0.2145, 0.8636], ["Hf", 0.1605, 0.1859, 0.9419], ["Hf", 0.4768, 0.3586, 0.8102], ["O", 0.1728, 0.3361, 0.6505], ["O", 0.7951, 0.1612, 0.9062], ["O", 0.3281, 0.8488, 0.7484], ["Pr", 0.3812, 0.5426, 0.6792], ["O", 0.151, 0.8127, 0.9584], ["O", 0.4871, 0.9117, 0.903], ["Hf", 0.3034, 0.7368, 0.8119], ["O", 0.6716, 0.4089, 0.7986], ["Hf", 0.9636, 0.3319, 0.9309], ["Hf", 0.2537, 0.9669, 0.7291], ["O", 0.9168, 0.3935, 0.8547], ["O", 0.4736, 0.4429, 0.7657], ["Hf", 0.1787, 0.1655, 0.6748], ["O", 0.3839, 0.8981, 0.8461], ["O", 0.0898, 0.9358, 0.8327], ["O", 0.666, 0.852, 0.9612], ["O", 0.7713, 0.2121, 0.8021], ["O", 0.3368, 0.7151, 0.9562], ["Hf", 0.3314, 0.8665, 0.9354], ["O", 0.7355, 0.9948, 0.8541], ["O", 0.4446, 0.1365, 0.8024], ["O", 0.1314, 0.952, 0.7622], ["O", 0.3073, 0.1641, 0.6465], ["O", 0.6795, 0.8424, 0.6476], ["Pr", 0.6717, 0.671, 0.9325], ["Hf", 0.8781, 0.0457, 0.8878], ["Hf", 0.6206, 0.2081, 0.7788], ["O", 0.6794, 0.3274, 0.6454], ["O", 0.6727, 0.0077, 0.6967], ["Hf", 0.7949, 0.1921, 0.8421], ["O", 0.2475, 0.1937, 0.8106], ["O", 0.5752, 0.7588, 0.741], ["O", 0.8463, 0.6322, 0.7462], ["O", 0.4902, 0.005, 0.6475], ["O", 0.5037, 0.9948, 0.9604], ["O", 0.0065, 0.4733, 0.6468], ["Hf", 0.2286, 0.998, 0.7992], ["O", 0.5732, 0.4051, 0.8504], ["Hf", 0.6806, 0.4877, 0.6683], ["Hf", 0.451, 0.0609, 0.8748], ["Hf", 0.6316, 0.1625, 0.6767], ["O", 0.601, 0.5486, 0.7068], ["Pr", 0.869, 0.6369, 0.7962], ["O", 0.1281, 0.3269, 0.9608], ["O", 0.6727, 0.344, 0.7451], ["O", 0.8247, 0.1644, 0.9602], ["O", 0.9917, 0.1981, 0.8516], ["O", 0.9928, 0.9801, 0.6499], ["O", 0.3319, 0.144, 0.8639], ["O", 0.998, 0.4954, 0.9594], ["O", 0.3315, 0.2919, 0.9145], ["Hf", 0.9975, 0.7926, 0.6767], ["Hf", 0.7676, 0.4456, 0.8746], ["O", 0.1556, 0.8221, 0.6478], ["Hf", 0.4955, 0.2827, 0.9393], ["Hf", 0.509, 0.645, 0.7835], ["Hf", 0.8183, 0.9822, 0.6737], ["O", 0.0181, 0.979, 0.8807], ["O", 0.1416, 0.989, 0.6965], ["Hf", 0.4805, 0.3408, 0.7289], ["O", 0.0366, 0.1973, 0.9112], ["O", 0.3062, 0.6219, 0.7729], ["Hf", 0.667, 0.0042, 0.937], ["O", 0.8489, 0.6588, 0.9603], ["O", 0.1625, 0.7862, 0.8011], ["O", 0.7211, 0.8874, 0.9074], ["O", 0.3212, 0.3133, 0.7024], ["O", 0.6143, 0.0564, 0.7563], ["O", 0.3196, 0.1725, 0.9638], ["O", 0.888, 0.6263, 0.8494], ["Hf", 0.2099, 0.6375, 0.7354], ["O", 0.9964, 0.1601, 0.6894], ["O", 0.6107, 0.4128, 0.9048], ["Hf", 0.0206, 0.7987, 0.8729], ["Hf", 0.159, 0.1394, 0.85], ["O", 0.5304, 0.5041, 0.6471], ["Hf", 0.9839, 0.6449, 0.9345], ["Hf", 0.8546, 0.4672, 0.7265], ["O", 0.4708, 0.5308, 0.8189], ["Hf", 0.1154, 0.4205, 0.8639], ["O", 0.7196, 0.7165, 0.7793], ["O", 0.8275, 0.3094, 0.6979], ["O", 0.1499, 0.4823, 0.7039], ["O", 0.8391, 0.6687, 0.6461], ["O", 0.4363, 0.0049, 0.7003], ["O", 0.1222, 0.4638, 0.9037], ["Hf", 0.4418, 0.4076, 0.8809], ["O", 0.0162, 0.0105, 0.9592], ["O", 0.652, 0.3019, 0.9616], ["O", 0.5065, 0.7903, 0.81], ["O", 0.1476, 0.7812, 0.9018], ["Hf", 0.3247, 0.8361, 0.6707], ["O", 0.8722, 0.6913, 0.9025], ["O", 0.3776, 0.7344, 0.7027], ["Hf", 0.0028, 0.3437, 0.6757], ["O", 0.8464, 0.8387, 0.7002], ["O", 0.8682, 0.5864, 0.6922], ["O", 0.5141, 0.6032, 0.8904]]}, "structure_after_r2scan": {"lattice_angstrom": [[9.567, 5.524, 0.0], [-9.567, 5.524, 0.0], [0.0, 0.0, 46.161]], "sites_fractional": [["Ga", 0.0024, 0.4996, 0.6086], ["Ga", 0.1676, 0.8336, 0.607], ["Ga", 0.0022, 0.9991, 0.6089], ["Ga", 0.17, 0.3352, 0.6091], ["Ga", 0.3356, 0.6705, 0.607], ["Ga", 0.3345, 0.1671, 0.6082], ["Ga", 0.5064, 0.5009, 0.607], ["Ga", 0.669, 0.8341, 0.6085], ["Ga", 0.5028, 0.0014, 0.6072], ["Ga", 0.6711, 0.3331, 0.6055], ["Ga", 0.837, 0.6706, 0.6062], ["Ga", 0.8344, 0.1672, 0.6088], ["N", 0.1674, 0.6671, 0.5937], ["N", 0.335, 0.0003, 0.594], ["N", 0.1666, 0.1677, 0.5945], ["N", 0.3372, 0.5018, 0.5951], ["N", 0.5037, 0.8355, 0.5937], ["N", 0.5022, 0.3326, 0.5936], ["N", 0.6694, 0.6691, 0.5933], ["N", 0.8372, 0.002, 0.5947], ["N", 0.6696, 0.1658, 0.5935], ["N", 0.8376, 0.5025, 0.5935], ["N", 0.0039, 0.8365, 0.5935], ["N", 0.0023, 0.3318, 0.5945], ["Ga", 0.1663, 0.6665, 0.5516], ["Ga", 0.3336, 0.0003, 0.5517], ["Ga", 0.1661, 0.1668, 0.5522], ["Ga", 0.3334, 0.4999, 0.552], ["Ga", 0.501, 0.8338, 0.5516], ["Ga", 0.4998, 0.333, 0.5515], ["Ga", 0.667, 0.6674, 0.5514], ["Ga", 0.8342, 0.0006, 0.5522], ["Ga", 0.6673, 0.1661, 0.5513], ["Ga", 0.8346, 0.5007, 0.5514], ["Ga", 0.0007, 0.8344, 0.5514], ["Ga", 0.0003, 0.3327, 0.5521], ["N", 0.0, 0.5, 0.5377], ["N", 0.1667, 0.8333, 0.5377], ["N", 0.0, 0.0, 0.5377], ["N", 0.1667, 0.3333, 0.5377], ["N", 0.3333, 0.6667, 0.5377], ["N", 0.3333, 0.1667, 0.5377], ["N", 0.5, 0.5, 0.5377], ["N", 0.6667, 0.8333, 0.5377], ["N", 0.5, 0.0, 0.5377], ["N", 0.6667, 0.3333, 0.5377], ["N", 0.8333, 0.6667, 0.5377], ["N", 0.8333, 0.1667, 0.5377], ["Ga", 0.0, 0.5, 0.4953], ["Ga", 0.1667, 0.8333, 0.4953], ["Ga", 0.0, 0.0, 0.4953], ["Ga", 0.1667, 0.3333, 0.4953], ["Ga", 0.3333, 0.6667, 0.4953], ["Ga", 0.3333, 0.1667, 0.4953], ["Ga", 0.5, 0.5, 0.4953], ["Ga", 0.6667, 0.8333, 0.4953], ["Ga", 0.5, 0.0, 0.4953], ["Ga", 0.6667, 0.3333, 0.4953], ["Ga", 0.8333, 0.6667, 0.4953], ["Ga", 0.8333, 0.1667, 0.4953], ["N", 0.1667, 0.6667, 0.4814], ["N", 0.3333, 1.0, 0.4814], ["N", 0.1667, 0.1667, 0.4814], ["N", 0.3333, 0.5, 0.4814], ["N", 0.5, 0.8333, 0.4814], ["N", 0.5, 0.3333, 0.4814], ["N", 0.6667, 0.6667, 0.4814], ["N", 0.8333, 1.0, 0.4814], ["N", 0.6667, 0.1667, 0.4814], ["N", 0.8333, 0.5, 0.4814], ["N", 0.0, 0.8333, 0.4814], ["N", 1.0, 0.3333, 0.4814], ["Ga", 0.1667, 0.6667, 0.439], ["Ga", 0.3333, 1.0, 0.439], ["Ga", 0.1667, 0.1667, 0.439], ["Ga", 0.3333, 0.5, 0.439], ["Ga", 0.5, 0.8333, 0.439], ["Ga", 0.5, 0.3333, 0.439], ["Ga", 0.6667, 0.6667, 0.439], ["Ga", 0.8333, 1.0, 0.439], ["Ga", 0.6667, 0.1667, 0.439], ["Ga", 0.8333, 0.5, 0.439], ["Ga", 0.0, 0.8333, 0.439], ["Ga", 1.0, 0.3333, 0.439], ["N", 0.0, 0.5, 0.4252], ["N", 0.1667, 0.8333, 0.4252], ["N", 0.0, 0.0, 0.4252], ["N", 0.1667, 0.3333, 0.4252], ["N", 0.3333, 0.6667, 0.4252], ["N", 0.3333, 0.1667, 0.4252], ["N", 0.5, 0.5, 0.4252], ["N", 0.6667, 0.8333, 0.4252], ["N", 0.5, 0.0, 0.4252], ["N", 0.6667, 0.3333, 0.4252], ["N", 0.8333, 0.6667, 0.4252], ["N", 0.8333, 0.1667, 0.4252], ["Ga", 0.0, 0.5, 0.3828], ["Ga", 0.1667, 0.8333, 0.3828], ["Ga", 0.0, 0.0, 0.3828], ["Ga", 0.1667, 0.3333, 0.3828], ["Ga", 0.3333, 0.6667, 0.3828], ["Ga", 0.3333, 0.1667, 0.3828], ["Ga", 0.5, 0.5, 0.3828], ["Ga", 0.6667, 0.8333, 0.3828], ["Ga", 0.5, 0.0, 0.3828], ["Ga", 0.6667, 0.3333, 0.3828], ["Ga", 0.8333, 0.6667, 0.3828], ["Ga", 0.8333, 0.1667, 0.3828], ["N", 0.1667, 0.6667, 0.3689], ["N", 0.3333, 1.0, 0.3689], ["N", 0.1667, 0.1667, 0.3689], ["N", 0.3333, 0.5, 0.3689], ["N", 0.5, 0.8333, 0.3689], ["N", 0.5, 0.3333, 0.3689], ["N", 0.6667, 0.6667, 0.3689], ["N", 0.8333, 1.0, 0.3689], ["N", 0.6667, 0.1667, 0.3689], ["N", 0.8333, 0.5, 0.3689], ["N", 0.0, 0.8333, 0.3689], ["N", 1.0, 0.3333, 0.3689], ["H", 0.3333, 1.0, 0.3468], ["H", 0.1667, 0.1667, 0.3468], ["H", 0.3333, 0.5, 0.3468], ["H", 0.5, 0.8333, 0.3468], ["H", 0.6667, 0.6667, 0.3468], ["H", 0.6667, 0.1667, 0.3468], ["H", 0.8333, 0.5, 0.3468], ["H", 0.0, 0.8333, 0.3468], ["H", 1.0, 0.3333, 0.3468], ["Ga", 0.9974, 0.4989, 0.0002], ["Ga", 0.1606, 0.8301, 0.9995], ["Ga", 0.9984, 0.9994, 0.9989], ["Ga", 0.1613, 0.3365, 0.001], ["Ga", 0.332, 0.6723, 0.996], ["Ga", 0.3292, 0.1668, 0.0032], ["Ga", 0.4985, 0.4945, 0.9983], ["Ga", 0.6644, 0.8348, 0.0011], ["Ga", 0.4992, 0.0, 0.0012], ["Ga", 0.6651, 0.3298, 0.0007], ["Ga", 0.8321, 0.6642, 0.0008], ["Ga", 0.8313, 0.1652, 0.0009], ["N", 0.165, 0.6656, 0.0132], ["N", 0.3292, 0.9967, 0.0134], ["N", 0.1621, 0.169, 0.0147], ["N", 0.3336, 0.5045, 0.0113], ["N", 0.4961, 0.8317, 0.014], ["N", 0.4991, 0.3324, 0.0151], ["N", 0.6642, 0.6655, 0.0129], ["N", 0.8333, 0.9997, 0.0141], ["N", 0.665, 0.1637, 0.0149], ["N", 0.8312, 0.4978, 0.0142], ["N", 0.9979, 0.8333, 0.0138], ["N", 0.995, 0.3333, 0.0146], ["Ga", 0.1672, 0.6665, 0.0555], ["Ga", 0.3327, 0.999, 0.0562], ["Ga", 0.1653, 0.1669, 0.0565], ["Ga", 0.3341, 0.5017, 0.0549], ["Ga", 0.4988, 0.8324, 0.056], ["Ga", 0.5005, 0.3341, 0.0566], ["Ga", 0.6661, 0.6662, 0.0557], ["Ga", 0.8339, 0.0002, 0.0561], ["Ga", 0.6665, 0.1663, 0.0566], ["Ga", 0.8332, 0.4996, 0.0563], ["Ga", 0.0001, 0.8338, 0.056], ["Ga", 0.9991, 0.3334, 0.0565], ["N", 0.0, 0.5, 0.0701], ["N", 0.1667, 0.8333, 0.0701], ["N", 0.0, 0.0, 0.0701], ["N", 0.1667, 0.3333, 0.0701], ["N", 0.3333, 0.6667, 0.0701], ["N", 0.3333, 0.1667, 0.0701], ["N", 0.5, 0.5, 0.0701], ["N", 0.6667, 0.8333, 0.0701], ["N", 0.5, 0.0, 0.0701], ["N", 0.6667, 0.3333, 0.0701], ["N", 0.8333, 0.6667, 0.0701], ["N", 0.8333, 0.1667, 0.0701], ["Ga", 0.0, 0.5, 0.1125], ["Ga", 0.1667, 0.8333, 0.1125], ["Ga", 0.0, 0.0, 0.1125], ["Ga", 0.1667, 0.3333, 0.1125], ["Ga", 0.3333, 0.6667, 0.1125], ["Ga", 0.3333, 0.1667, 0.1125], ["Ga", 0.5, 0.5, 0.1125], ["Ga", 0.6667, 0.8333, 0.1125], ["Ga", 0.5, 0.0, 0.1125], ["Ga", 0.6667, 0.3333, 0.1125], ["Ga", 0.8333, 0.6667, 0.1125], ["Ga", 0.8333, 0.1667, 0.1125], ["N", 0.1667, 0.6667, 0.1264], ["N", 0.3333, 1.0, 0.1264], ["N", 0.1667, 0.1667, 0.1264], ["N", 0.3333, 0.5, 0.1264], ["N", 0.5, 0.8333, 0.1264], ["N", 0.5, 0.3333, 0.1264], ["N", 0.6667, 0.6667, 0.1264], ["N", 0.8333, 1.0, 0.1264], ["N", 0.6667, 0.1667, 0.1264], ["N", 0.8333, 0.5, 0.1264], ["N", 0.0, 0.8333, 0.1264], ["N", 1.0, 0.3333, 0.1264], ["Ga", 0.1667, 0.6667, 0.1688], ["Ga", 0.3333, 1.0, 0.1688], ["Ga", 0.1667, 0.1667, 0.1688], ["Ga", 0.3333, 0.5, 0.1688], ["Ga", 0.5, 0.8333, 0.1688], ["Ga", 0.5, 0.3333, 0.1688], ["Ga", 0.6667, 0.6667, 0.1688], ["Ga", 0.8333, 1.0, 0.1688], ["Ga", 0.6667, 0.1667, 0.1688], ["Ga", 0.8333, 0.5, 0.1688], ["Ga", 0.0, 0.8333, 0.1688], ["Ga", 1.0, 0.3333, 0.1688], ["N", 0.0, 0.5, 0.1827], ["N", 0.1667, 0.8333, 0.1827], ["N", 0.0, 0.0, 0.1827], ["N", 0.1667, 0.3333, 0.1827], ["N", 0.3333, 0.6667, 0.1827], ["N", 0.3333, 0.1667, 0.1827], ["N", 0.5, 0.5, 0.1827], ["N", 0.6667, 0.8333, 0.1827], ["N", 0.5, 0.0, 0.1827], ["N", 0.6667, 0.3333, 0.1827], ["N", 0.8333, 0.6667, 0.1827], ["N", 0.8333, 0.1667, 0.1827], ["Ga", 0.0, 0.5, 0.2251], ["Ga", 0.1667, 0.8333, 0.2251], ["Ga", 0.0, 0.0, 0.2251], ["Ga", 0.1667, 0.3333, 0.2251], ["Ga", 0.3333, 0.6667, 0.2251], ["Ga", 0.3333, 0.1667, 0.2251], ["Ga", 0.5, 0.5, 0.2251], ["Ga", 0.6667, 0.8333, 0.2251], ["Ga", 0.5, 0.0, 0.2251], ["Ga", 0.6667, 0.3333, 0.2251], ["Ga", 0.8333, 0.6667, 0.2251], ["Ga", 0.8333, 0.1667, 0.2251], ["N", 0.1667, 0.6667, 0.2389], ["N", 0.3333, 1.0, 0.2389], ["N", 0.1667, 0.1667, 0.2389], ["N", 0.3333, 0.5, 0.2389], ["N", 0.5, 0.8333, 0.2389], ["N", 0.5, 0.3333, 0.2389], ["N", 0.6667, 0.6667, 0.2389], ["N", 0.8333, 1.0, 0.2389], ["N", 0.6667, 0.1667, 0.2389], ["N", 0.8333, 0.5, 0.2389], ["N", 0.0, 0.8333, 0.2389], ["N", 1.0, 0.3333, 0.2389], ["H", 0.3333, 1.0, 0.261], ["H", 0.1667, 0.1667, 0.261], ["H", 0.3333, 0.5, 0.261], ["H", 0.5, 0.8333, 0.261], ["H", 0.6667, 0.6667, 0.261], ["H", 0.6667, 0.1667, 0.261], ["H", 0.8333, 0.5, 0.261], ["H", 0.0, 0.8333, 0.261], ["H", 1.0, 0.3333, 0.261], ["O", 0.2536, 0.3493, 0.8603], ["O", 0.4202, 0.094, 0.9164], ["O", 0.4105, 0.1602, 0.7445], ["O", 0.8729, 0.4577, 0.9104], ["O", 0.5175, 0.4763, 0.9591], ["Hf", 0.7379, 0.7177, 0.7329], ["O", 0.5882, 0.3124, 0.6936], ["O", 0.8234, 0.1632, 0.6499], ["O", 0.1629, 0.7724, 0.7034], ["O", 0.2348, 0.5948, 0.8424], ["O", 0.0269, 0.5382, 0.7509], ["O", 0.3435, 0.693, 0.6468], ["Pr", 0.5239, 0.7907, 0.8637], ["Hf", 0.5369, 0.9148, 0.7287], ["O", 0.6423, 0.2131, 0.8632], ["Hf", 0.1581, 0.1888, 0.9412], ["Hf", 0.4787, 0.3613, 0.8098], ["O", 0.1809, 0.3417, 0.6505], ["O", 0.7882, 0.1612, 0.9065], ["O", 0.3362, 0.852, 0.7486], ["Pr", 0.3842, 0.5442, 0.6788], ["O", 0.1485, 0.813, 0.9587], ["O", 0.4781, 0.9072, 0.9024], ["Hf", 0.3005, 0.7312, 0.8112], ["O", 0.6758, 0.4142, 0.7996], ["Hf", 0.9555, 0.3321, 0.9307], ["Hf", 0.2645, 0.9732, 0.7297], ["O", 0.9137, 0.3936, 0.8549], ["O", 0.4781, 0.4466, 0.7659], ["Hf", 0.1857, 0.1695, 0.6751], ["O", 0.3802, 0.8983, 0.8449], ["O", 0.0842, 0.932, 0.8328], ["O", 0.6636, 0.8498, 0.9612], ["O", 0.7762, 0.22, 0.8013], ["O", 0.3324, 0.7145, 0.9567], ["Hf", 0.3272, 0.8635, 0.9352], ["O", 0.7306, 0.996, 0.8536], ["O", 0.4504, 0.1393, 0.8023], ["O", 0.1496, 0.9624, 0.7635], ["O", 0.3146, 0.1672, 0.6469], ["O", 0.687, 0.8491, 0.6477], ["Pr", 0.6721, 0.6737, 0.9313], ["Hf", 0.8728, 0.0475, 0.8873], ["Hf", 0.6244, 0.214, 0.778], ["O", 0.6853, 0.3335, 0.6455], ["O", 0.6836, 0.0165, 0.6971], ["Hf", 0.7938, 0.1936, 0.8411], ["O", 0.2512, 0.1926, 0.8112], ["O", 0.5831, 0.7654, 0.7417], ["O", 0.8537, 0.6395, 0.7467], ["O", 0.4981, 0.0081, 0.6476], ["O", 0.5003, 0.9924, 0.9604], ["O", 0.0119, 0.4796, 0.6471], ["Hf", 0.2352, 0.9965, 0.8013], ["O", 0.5647, 0.3982, 0.851], ["Hf", 0.6872, 0.4948, 0.6681], ["Hf", 0.4478, 0.0591, 0.8747], ["Hf", 0.6398, 0.169, 0.6767], ["O", 0.606, 0.5561, 0.7067], ["Pr", 0.8738, 0.6439, 0.7972], ["O", 0.1264, 0.3274, 0.961], ["O", 0.6821, 0.3554, 0.7455], ["O", 0.8202, 0.1616, 0.9605], ["O", 0.9877, 0.1992, 0.8515], ["O", 0.0002, 0.9838, 0.6501], ["O", 0.3185, 0.1282, 0.8645], ["O", 0.992, 0.4946, 0.9596], ["O", 0.3302, 0.2953, 0.9141], ["Hf", 0.0054, 0.7992, 0.6768], ["Hf", 0.76, 0.4391, 0.8739], ["O", 0.1634, 0.8278, 0.648], ["Hf", 0.4952, 0.2874, 0.9388], ["Hf", 0.5137, 0.6486, 0.7838], ["Hf", 0.8256, 0.9878, 0.6739], ["O", 0.0132, 0.982, 0.8805], ["O", 0.1492, 0.9946, 0.6974], ["Hf", 0.4879, 0.3481, 0.7286], ["O", 0.029, 0.1976, 0.9116], ["O", 0.3096, 0.6218, 0.7727], ["Hf", 0.6635, 0.0024, 0.9371], ["O", 0.8443, 0.6582, 0.9609], ["O", 0.1568, 0.7795, 0.8015], ["O", 0.7173, 0.8886, 0.9072], ["O", 0.3275, 0.319, 0.7023], ["O", 0.6203, 0.0601, 0.7567], ["O", 0.3196, 0.1802, 0.9638], ["O", 0.8808, 0.6264, 0.8511], ["Hf", 0.217, 0.6415, 0.7347], ["O", 0.0037, 0.1654, 0.6892], ["O", 0.6106, 0.4229, 0.905], ["Hf", 0.019, 0.8022, 0.8735], ["Hf", 0.1548, 0.1383, 0.8498], ["O", 0.5349, 0.5079, 0.6471], ["Hf", 0.9795, 0.6474, 0.9347], ["Hf", 0.8621, 0.4756, 0.7264], ["O", 0.475, 0.5341, 0.8193], ["Hf", 0.1117, 0.4198, 0.8639], ["O", 0.7246, 0.7218, 0.7799], ["O", 0.8362, 0.3171, 0.698], ["O", 0.1596, 0.4859, 0.7034], ["O", 0.8452, 0.6744, 0.6461], ["O", 0.4448, 0.0095, 0.7004], ["O", 0.1134, 0.4626, 0.9035], ["Hf", 0.4398, 0.4143, 0.8808], ["O", 0.0185, 0.0144, 0.9597], ["O", 0.6476, 0.3022, 0.9619], ["O", 0.5053, 0.7892, 0.8106], ["O", 0.1471, 0.7832, 0.9021], ["Hf", 0.3329, 0.8401, 0.6707], ["O", 0.8768, 0.7081, 0.9044], ["O", 0.3878, 0.7391, 0.7026], ["Hf", 0.0098, 0.3486, 0.6755], ["O", 0.8533, 0.8463, 0.7006], ["O", 0.8741, 0.5958, 0.6926], ["O", 0.51, 0.608, 0.8906]]}, "definitions": "The barrier for holes is the channel's valence edge less the insulator's, and that for electrons is the insulator's conduction edge less the channel's. By our own rule, the glass's valence edge passes over one filled level for every 20 anions, which in oxides usually puts it 0.2 to 0.7 eV under the highest, and with nitrogen can put it further. Its conduction edge passes over up to as many empty levels that are spread over fewer than ten atoms.", "run_times": ["r²SCAN and HSE06 on the channel's crystal in our DFT code (4 atoms): 11 s on 16 vCPUs (Intel Xeon).", "melt, quench and vibrations of the glass with PET-MAD, 6 runs (106 atoms): 1,609 to 2,094 s each on 4 vCPUs (AMD EPYC).", "r²SCAN relaxation of the glass in our DFT code, 6 runs (106 atoms): 144 to 896 s each on 16 vCPUs (AMD EPYC, Intel Xeon).", "levels of the glass in our DFT code, once with HSE06 and twice with dielectric-dependent PBE0, 6 runs (106 atoms): 739 to 2,829 s each on 16 vCPUs (Intel Xeon).", "melt and quench of the insulator on the channel with PET-MAD, 10 runs (283 atoms): 890 to 1,595 s each on 16 vCPUs (AMD EPYC, Intel Xeon).", "r²SCAN relaxation of the stack in our DFT code, 10 runs (373 atoms): 545 to 998 s each on 16 vCPUs (Intel Xeon)."]}